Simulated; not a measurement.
{"material": "amorphous SiO₂/largely crystalline HfO₂ with an oxide layer of 50% Dy and 50% Gd, at 3.6×10¹⁴ cations/cm²", "family": "thinner and thicker dipole layers between amorphous silica and largely crystalline hafnia", "design": {"dopant": "Dy", "codopant": "Gd", "share": 50, "cations": 4}, "added_cations_1e14_per_cm2": {"Dy": 1.81, "Gd": 1.81}, "method": "Learned potentials made this structure. NEP89 quenched the two films, and PET-MAD relaxed them, and then, with every mass set to 25 u, melted the middle of the stack at 5000 K, held it at 3200 K for 4.5 ps, cooled it to 1400 K in 9 ps and then to 100 K, and relaxed it. r²SCAN in VASP at 420 eV (PAW, Γ point, dipole correction) then relaxed it for up to 12 steps, towards 0.12 eV/Å. Atoms tagged 0 stayed where the potentials put them, and those tagged 2 moved as one body. A threshold shift is the vacuum step of a blank, which is the same stack with a layer of HfO₂, less this stack's. The learned potential is poor for open 4f shells, so it melted Y in place of Dy, and only the DFT relaxation tells the two apart. There Dy is trivalent, with its 4f electrons held in the core, so their levels are left out of the gap. The learned potential is poor for open 4f shells, so it melted Y in place of Gd, and only the DFT relaxation tells the two apart. There Gd is trivalent, with its 4f electrons held in the core, so their levels are left out of the gap. Our DFT code has no PAW file of Eu, Gd or Yb with 4f in the core, so VASP calculated these cells. The undoped ones are our DFT code's. The blank's layer has as many cations as this one. What HSE06 adds to the blank is taken from a blank with eight. No cell was tested for whether bonds still join the silica to the hafnia.", "check_against_measurements": "At this dose the method failed its check. With La, Al and Y, mean shifts from the blank were 0.165 V off, where predicting no shift gives 0.166, though the three came out in the measured order. From the stack with no layer, which wasn't the check's zero, they were 0.05 V off. The measured values were interpolated or scaled from other doses, and the other elements and quantities are unchecked at this one. Measured with Dy alone, in other stacks: about −0.25 V from a 1 nm cap, of which an unknown share reached the interface (Van Elshocht et al., Journal of Vacuum Science and Technology B 27, 209, 2009). Measured with Gd alone, in other stacks: about −0.35 V from a cap of unknown dose, though +0.11 V without the gate's silicon overlayer (Caraveo-Frescas et al., Applied Physics Letters, 2012).", "limits": "There is no silicon channel, gate metal or fixed charge, and the layer was put at the interface by hand. The potentials have no explicit long-range electrostatics. PET-MAD's energies favour large dipoles more than r²SCAN's do, so it probably exaggerates differences between layers. The slab's free faces can set its gap. The melt's height is fixed by an assumed volume for each oxide, which the added thickness mostly repeats.", "note": "This is one small glass. Its step scatters from glass to glass by 0.6 to 1.2 V, depending on the layer, so only the mean of many is a prediction. A state's shares are of its weight inside VASP's PAW spheres, and another division would give other shares.", "caution": "Some of these results are doubtful; see the notes after them.", "zero_of_the_shifts": "The blank only adds HfO₂ to HfO₂, which should shift nothing, yet its vacuum step lies 0.21 ± 0.05 V from that of the stack with no layer, for an unknown cause. So the zero of these shifts is unsure by about that much, and those from the blank were mostly more negative than the measured ones.", "threshold_shift_of_all_cells_V": {"mean": -0.305, "standard_error": 0.072, "cells": 127, "mean_from_the_stack_with_no_layer": -0.09}, "r2SCAN": {"vacuum_step_hafnia_less_silica_eV": -1.387, "slab_gap_eV": 4.513, "highest_filled_state_shares": {"O": 0.95, "Si": 0.0, "Hf": 0.05, "Dy": 0.0, "Gd": 0.0}, "lowest_empty_state_shares": {"O": 0.14, "Si": 0.0, "Hf": 0.86, "Dy": 0.0, "Gd": 0.0}, "threshold_shift_V": 0.626, "largest_force_left_eV_per_angstrom": 0.197, "dopants": {"Dy": {"effective_coordination_number": 4.65, "oxygen_bond_angstrom": 2.234, "share_of_its_oxygens_on_Si": 0.3, "share_of_its_oxygens_on_Hf": 0.7}, "Gd": {"effective_coordination_number": 4.61, "oxygen_bond_angstrom": 2.295, "share_of_its_oxygens_on_Si": 0.64, "share_of_its_oxygens_on_Hf": 0.55}}, "Si_O_Si_bridges": 41, "oxygens_on_one_Si": 14, "O_O_bonds": 0}, "structure_from_the_learned_potentials": {"cell_angstrom": [10.5, 10.5, 28.0], "elements": "O Si O O O Si Si Si Si O O Si O O Si O O Si O O O Si O O O O O Si Si Si O O O O O Si O Si O Si O O O Si Si O O O Si Si O O Si O Si O O O O O O Si O O Si O O O O O O Si Hf O O Hf O Hf O Hf O O Hf O Hf O O O O O Hf Hf Hf O O Hf O O O Hf O Hf O Hf O O O O Hf Hf Hf Hf O Hf O O O Hf O O O O O Hf O Hf O O O O Hf O O O O Hf O O O O O Hf O O O Dy O O Dy Gd Gd O O O", "tags": "0001011010000111101011011110001101000101110000011001111010000110010101112222112111222211111122212211222211112211122221122121221111122111212222111111111111", "positions_angstrom": [[9.705, 2.914, 5.304], [5.353, 4.503, 6.715], [2.316, 9.972, 5.829], [6.36, 3.346, 10.472], [0.91, 6.389, 7.645], [9.196, 6.427, 11.861], [5.629, 8.947, 11.111], [0.956, 6.766, 6.046], [2.59, 8.568, 10.792], [6.154, 0.969, 7.91], [7.594, 1.298, 5.742], [10.492, 2.656, 8.454], [0.578, 3.699, 7.359], [6.941, 8.39, 10.309], [4.981, 2.595, 10.956], [1.773, 7.43, 9.974], [2.492, 9.989, 9.987], [9.18, 1.547, 6.081], [5.363, 10.206, 10.166], [6.654, 5.392, 6.336], [1.462, 3.396, 11.62], [2.788, 8.776, 15.955], [1.204, 1.643, 8.832], [7.861, 3.003, 14.237], [7.965, 5.873, 12.746], [6.021, 9.013, 12.682], [10.262, 5.152, 11.968], [7.882, 5.614, 7.341], [3.874, 9.891, 6.366], [2.011, 6.292, 8.83], [1.704, 8.799, 12.13], [6.298, 6.039, 10.039], [5.508, 2.968, 6.198], [2.543, 5.659, 12.379], [10.183, 0.298, 5.731], [0.75, 9.684, 6.294], [4.953, 0.424, 5.663], [7.501, 7.07, 9.61], [9.308, 1.839, 7.679], [2.573, 4.528, 11.22], [0.006, 9.992, 10.43], [4.033, 3.873, 11.307], [0.666, 5.363, 5.222], [6.073, 1.426, 6.345], [3.725, 6.947, 6.528], [9.153, 5.271, 6.496], [5.13, 4.514, 8.336], [2.201, 4.936, 9.676], [10.358, 3.572, 11.33], [10.303, 4.247, 6.038], [4.221, 5.457, 6.07], [10.019, 3.479, 9.758], [1.101, 0.013, 9.294], [9.5, 2.546, 12.147], [6.325, 4.543, 9.422], [3.804, 10.355, 7.93], [10.272, 10.419, 12.997], [2.442, 7.147, 5.592], [4.506, 8.368, 6.291], [0.769, 9.697, 7.928], [0.193, 8.203, 5.828], [4.146, 3.906, 15.408], [4.105, 8.706, 17.049], [7.91, 7.113, 7.992], [4.909, 0.551, 8.879], [1.949, 1.637, 17.501], [7.689, 4.542, 8.562], [4.346, 1.885, 9.633], [3.37, 6.848, 8.124], [4.15, 8.15, 11.15], [8.872, 6.573, 10.294], [0.148, 9.298, 11.949], [0.845, 6.626, 22.339], [0.836, 2.624, 20.771], [0.844, 5.149, 20.955], [4.342, 1.372, 22.352], [7.896, 4.006, 16.934], [5.715, 10.225, 17.384], [2.594, 5.475, 22.771], [0.818, 2.819, 18.586], [5.546, 10.218, 15.332], [7.852, 0.216, 14.241], [6.092, 4.035, 21.245], [6.094, 0.224, 22.778], [0.841, 1.369, 22.351], [7.84, 10.402, 20.957], [4.555, 1.095, 18.036], [6.12, 3.555, 19.156], [2.588, 8.968, 19.204], [9.545, 4.035, 19.062], [7.898, 2.729, 18.54], [4.3, 2.922, 18.588], [7.843, 6.625, 22.342], [4.339, 7.873, 20.764], [0.842, 10.404, 20.95], [6.822, 8.968, 14.544], [2.591, 2.666, 22.726], [7.838, 2.625, 20.766], [7.292, 1.064, 17.512], [9.469, 1.51, 13.885], [6.095, 7.915, 22.719], [7.842, 1.374, 22.35], [4.344, 10.4, 20.962], [2.592, 4.034, 21.25], [0.77, 2.722, 14.276], [9.774, 7.899, 12.286], [9.667, 1.586, 18.516], [6.43, 6.916, 14.667], [6.092, 9.287, 21.247], [9.592, 9.29, 21.236], [7.527, 5.012, 14.481], [1.837, 1.478, 15.568], [7.527, 8.859, 16.783], [4.343, 6.62, 22.346], [2.586, 7.918, 22.716], [9.585, 2.67, 22.728], [7.838, 7.875, 20.757], [1.004, 7.839, 18.622], [4.477, 4.019, 16.959], [9.594, 5.48, 22.769], [4.342, 5.149, 20.956], [3.761, 2.365, 15.039], [9.593, 7.92, 22.706], [4.156, 7.506, 18.72], [4.339, 2.621, 20.766], [2.591, 9.286, 21.242], [2.629, 10.231, 15.292], [2.563, 3.716, 19.201], [9.478, 6.759, 18.07], [6.039, 6.67, 18.489], [7.666, 7.746, 18.583], [9.594, 0.226, 22.767], [6.093, 5.474, 22.77], [9.618, 9.088, 19.015], [6.118, 9.178, 19.089], [9.566, 5.028, 17.11], [2.588, 0.223, 22.77], [1.371, 8.464, 16.754], [7.842, 5.152, 20.954], [0.845, 7.874, 20.753], [6.09, 2.666, 22.72], [9.591, 4.037, 21.25], [3.172, 7.712, 14.819], [2.498, 6.495, 18.507], [5.479, 4.303, 14.483], [9.253, 10.415, 17.251], [5.295, 1.72, 12.242], [9.464, 5.434, 15.098], [1.013, 4.8, 14.077], [4.272, 6.425, 13.678], [6.003, 1.736, 14.194], [0.715, 4.018, 16.935], [3.026, 4.958, 14.913], [10.357, 0.824, 15.65]]}, "structure_after_r2SCAN": {"cell_angstrom": [10.5, 10.5, 28.0], "elements": "O Si O O O Si Si Si Si O O Si O O Si O O Si O O O Si O O O O O Si Si Si O O O O O Si O Si O Si O O O Si Si O O O Si Si O O Si O Si O O O O O O Si O O Si O O O O O O Si Hf O O Hf O Hf O Hf O O Hf O Hf O O O O O Hf Hf Hf O O Hf O O O Hf O Hf O Hf O O O O Hf Hf Hf Hf O Hf O O O Hf O O O O O Hf O Hf O O O O Hf O O O O Hf O O O O O Hf O O O Dy O O Dy Gd Gd O O O", "tags": "0001011010000111101011011110001101000101110000011001111010000110010101112222112111222211111122212211222211112211122221122121221111122111212222111111111111", "positions_angstrom": [[9.705, 2.914, 5.304], [5.353, 4.503, 6.715], [2.316, 9.972, 5.829], [6.339, 3.351, 10.468], [0.91, 6.389, 7.645], [9.154, 6.526, 11.856], [5.611, 8.971, 11.12], [0.956, 6.766, 6.046], [2.545, 8.586, 10.798], [6.154, 0.969, 7.91], [7.594, 1.298, 5.742], [10.492, 2.656, 8.454], [0.578, 3.699, 7.359], [6.912, 8.389, 10.328], [4.95, 2.614, 10.938], [1.765, 7.436, 9.972], [2.483, 9.995, 9.978], [9.18, 1.547, 6.081], [5.348, 10.209, 10.162], [6.654, 5.392, 6.336], [1.424, 3.454, 11.574], [2.691, 9.155, 15.762], [1.204, 1.643, 8.832], [7.894, 3.253, 14.234], [7.869, 6.033, 12.69], [5.966, 9.06, 12.689], [10.201, 5.225, 11.98], [7.882, 5.614, 7.341], [3.874, 9.891, 6.366], [2.011, 6.292, 8.83], [1.669, 8.863, 12.135], [6.302, 6.045, 10.032], [5.508, 2.968, 6.198], [2.516, 5.768, 12.276], [10.183, 0.298, 5.731], [0.75, 9.684, 6.294], [4.953, 0.424, 5.663], [7.496, 7.09, 9.603], [9.308, 1.839, 7.679], [2.557, 4.565, 11.199], [-0.004, 10.049, 10.436], [4.004, 3.885, 11.3], [0.666, 5.363, 5.222], [6.073, 1.426, 6.345], [3.725, 6.947, 6.528], [9.153, 5.271, 6.496], [5.13, 4.514, 8.336], [2.208, 4.93, 9.638], [10.33, 3.658, 11.306], [10.303, 4.247, 6.038], [4.221, 5.457, 6.07], [10.017, 3.527, 9.726], [1.093, 0.025, 9.289], [9.433, 2.614, 12.067], [6.325, 4.546, 9.42], [3.804, 10.355, 7.93], [10.238, 10.544, 13.006], [2.442, 7.147, 5.592], [4.506, 8.368, 6.291], [0.769, 9.697, 7.928], [0.193, 8.203, 5.828], [4.076, 4.293, 15.276], [3.953, 9.151, 16.908], [7.91, 7.113, 7.992], [4.909, 0.551, 8.879], [1.833, 2.264, 17.381], [7.689, 4.542, 8.562], [4.332, 1.885, 9.619], [3.37, 6.848, 8.124], [4.114, 8.171, 11.2], [8.886, 6.639, 10.276], [0.115, 9.397, 11.972], [0.61, 7.248, 22.135], [0.602, 3.246, 20.566], [0.61, 5.771, 20.751], [4.108, 1.994, 22.147], [7.709, 4.647, 16.703], [5.484, 10.728, 17.225], [2.36, 6.098, 22.567], [0.607, 3.409, 18.391], [5.414, 10.575, 15.196], [7.848, 0.414, 14.288], [5.857, 4.657, 21.041], [5.86, 0.846, 22.573], [0.606, 1.991, 22.146], [7.606, 11.025, 20.752], [4.332, 1.583, 17.872], [5.877, 4.083, 18.968], [2.361, 9.57, 18.993], [9.304, 4.639, 18.859], [7.643, 3.345, 18.312], [4.034, 3.408, 18.426], [7.608, 7.247, 22.137], [4.105, 8.495, 20.559], [0.608, 11.026, 20.745], [6.716, 9.246, 14.572], [2.357, 3.288, 22.521], [7.603, 3.247, 20.561], [7.012, 1.668, 17.276], [9.421, 1.7, 13.825], [5.86, 8.537, 22.514], [7.607, 1.996, 22.145], [4.109, 11.022, 20.758], [2.358, 4.656, 21.045], [0.698, 3.046, 14.194], [9.751, 7.991, 12.284], [9.415, 2.221, 18.256], [6.444, 7.188, 14.708], [5.858, 9.909, 21.042], [9.357, 9.912, 21.031], [7.46, 5.276, 14.489], [1.773, 1.862, 15.474], [7.3, 9.332, 16.687], [4.109, 7.242, 22.142], [2.352, 8.54, 22.512], [9.35, 3.292, 22.523], [7.604, 8.497, 20.552], [0.808, 8.449, 18.431], [4.38, 4.47, 16.824], [9.359, 6.102, 22.565], [4.107, 5.771, 20.752], [3.66, 2.75, 14.957], [9.358, 8.542, 22.502], [3.931, 8.018, 18.587], [4.105, 3.243, 20.562], [2.357, 9.908, 21.037], [2.549, 10.635, 15.158], [2.336, 4.305, 19.016], [9.278, 7.364, 17.929], [5.818, 7.2, 18.409], [7.435, 8.266, 18.458], [9.359, 0.848, 22.563], [5.858, 6.096, 22.565], [9.408, 9.71, 18.836], [5.915, 9.737, 18.922], [9.409, 5.648, 16.97], [2.353, 0.845, 22.566], [1.271, 8.805, 16.522], [7.608, 5.774, 20.75], [0.61, 8.496, 20.548], [5.855, 3.288, 22.516], [9.356, 4.659, 21.046], [3.173, 8.114, 14.645], [2.253, 7.061, 18.456], [5.444, 4.572, 14.366], [8.95, 10.987, 17.081], [5.265, 1.743, 12.228], [9.393, 5.892, 14.973], [0.927, 5.131, 14.098], [4.249, 6.797, 13.471], [5.952, 2.069, 14.183], [0.549, 4.631, 16.772], [2.984, 5.364, 14.789], [10.324, 1.176, 15.61]]}, "notes_on_the_results": {"known_limit": "Where our DFT code holds a lanthanide's 4f shell in the core, it uses pslibrary's PAW files with an added f projector. That projector was set by agreement with VASP, so a repeat in VASP isn't wholly independent. "}, "run_times": ["melt and quench of 2 cells with the learned potential PET-MAD, 64 runs (154 atoms): 1,922 to 4,210 s each on 4 vCPUs (AMD EPYC, Intel Xeon).", "r²SCAN relaxation in VASP, 128 runs (154 atoms): 624 to 10,352 s each on 16 vCPUs (AMD EPYC, Intel Xeon).", "HSE06 single point in VASP, 4 runs (154 atoms): 999 to 1,909 s each on 16 vCPUs (AMD EPYC, Intel Xeon)."]}